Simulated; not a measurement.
{"formula": "Rb4ZrO4", "space_group": "P-1", "property": "orbital make-up of the electronic states", "method": {"name": "r²SCAN, with Löwdin's projections of the states", "program": "our DFT code", "known_error": "In our tests on 61 crystals, our DFT code and VASP agreed within 0.05 eV on a centre and 1 point on a share nine times in ten, but another choice of orbitals often changes a share by 10 to 60% of itself, and typically moves a centre by 0.1 eV, or by 0.3 for an early metal's d and 0.7 for a metal's p."}, "notes": ["Our DFT code projects the states on free atoms' orbitals, made orthogonal by Löwdin's method, and our own script averages over energy, so counts and shares are approximate.", "A shell's centre is the mean energy of the middle 80% of its filled states, over all its element's atoms, and its marks are the means around their 10% and 90% points. Its count includes its share of the bonds, so a formally empty shell has one too.", "What a shell has below the lowest energy that is counted, as in the 2s bands of N, O and F, is left out, so its count can be short.", "Energies are from the valence-band top, and states are counted down to −12 eV, or −17 for Rb 4p. A shell may have gaps between its marks, so its centre is a mean and needn't be a level. Weight in a distant band can pull a mark far out, and the centre too.", "The shares of the highest filled and the lowest empty state are means over any states that are degenerate with them. Those within 0.3 eV can differ, since a flatter band nearby can outweigh that state.", "These states are calculated without spin–orbit coupling, which would split Rb 4p.", "The remaining notes are on the crystal's structure and ground state.", "The gap in r²SCAN is typically 20 to 30% too narrow, by our tests."], "caution": "Some of these results are doubtful; see the notes after them.", "structure": {"cell": {"a": 6.835, "b": 6.843, "c": 10.19, "alpha": 71.73, "beta": 79.39, "gamma": 66.5}, "sites": [["Rb", "2i", 0.2163, 0.4638, 0.1201], ["Rb", "2i", 0.2369, 0.2612, 0.5294], ["Rb", "2i", 0.2604, 0.9093, 0.3339], ["Rb", "2i", 0.2757, 0.0106, 0.9421], ["Zr", "2i", 0.2774, 0.6547, 0.7458], ["O", "2i", 0.0445, 0.7937, 0.8725], ["O", "2i", 0.1383, 0.6607, 0.59], ["O", "2i", 0.4492, 0.3523, 0.8517], ["O", "2i", 0.4619, 0.8332, 0.6903]], "relaxed_in": "r²SCAN", "starting_structure": "a calculated one from the Open Quantum Materials Database"}, "values": {"filled_shells": {"Rb 4p": {"electrons_per_atom": 6.0, "centre_eV": -9.85, "lower_mark_eV": -10.3, "upper_mark_eV": -9.5}, "Zr 4d": {"electrons_per_atom": 2.1, "centre_eV": -1.43, "lower_mark_eV": -1.6, "upper_mark_eV": -1.3}, "O 2p": {"electrons_per_atom": 5.1, "centre_eV": -0.76, "lower_mark_eV": -1.5, "upper_mark_eV": -0.1}}, "shares_within_0.3_eV_of_the_valence_band_top_percent": {"O 2p": 95, "the rest": 5}, "shares_within_0.3_eV_of_the_conduction_band_bottom_percent": {"O 2p": 2, "Zr 4d": 1, "the rest": 97}, "shares_of_the_highest_filled_state_percent": {"O 2p": 97, "the rest": 3}, "shares_of_the_lowest_empty_state_percent": {"O 2p": 1, "the rest": 99}}, "ground_state": {"method": "r²SCAN", "program": "our DFT code", "energy_above_hull_meV_per_atom": 0, "magnetic_order": "none"}, "notes_on_the_results": {"notes": ["The highest energy at which Rb 4p holds most of the states is −9.34 eV, and the next band begins 7.65 eV above that.", "The rest of the states lies in shells that aren't named, such as most elements' outer s, or in no orbital, as between the atoms. At the conduction-band bottom it is so large that the named shells are a poor description. Most metals' empty p shells aren't projected on, so their neighbours' counts and shares take in part of that weight."]}, "run_times": {"this_property": ["Our DFT code, r²SCAN single point with density of states (18 atoms, 48 k-points, 486-point k-mesh for the density of states): 72 s on 16 vCPUs (Intel Xeon)."]}}